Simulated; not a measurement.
{"formula": "Ti2VTe6", "space_group": "C2/m", "property": "plasma frequency and Fermi velocity", "method": {"name": "r²SCAN+rVV10", "program": "The DFT code and BoltzTraP2 26.3.1", "known_error": "In our tests on 28 metals, its plasma frequencies missed the measured ones by 13% in the median and were mostly too high, most of all in the magnets Fe and FeSn, at 1.7 and 2.6 times the measured."}, "notes": ["BoltzTraP2 interpolated the bands from 2522 irreducible k-points. The sums over the Fermi surface are at 300 K, without spin–orbit coupling. The plasma frequency is Drude's, unscreened. All electrons are taken to have one mean free path λ, which isn't calculated. Correlations that make electrons heavier are left out.", "These are the figures of the magnetic order that is given, and can change much with that order.", "The remaining notes are on the crystal's structure and ground state.", "r²SCAN+rVV10 can give a metal moments that are too large, or that the real one lacks, and can choose the wrong order."], "structure": {"cell": {"a": 14.69, "b": 3.738, "c": 9.301, "beta": 109}, "sites": [["Ti", "4i", 0.3369, 0, 0.6724], ["V", "2a", 0, 0, 0], ["Te", "4i", 0.023, 0, 0.307], ["Te", "4i", 0.3066, 0, 0.36], ["Te", "4i", 0.3594, 0, 0.9759]], "relaxed_in": "r²SCAN+rVV10", "starting_structure": "a calculated one from the Alexandria database"}, "values": {"plasma_frequency_eV": 2.13, "rms_fermi_velocity_1e5_m_per_s": 3.98, "resistivity_times_mean_free_path_1e-16_ohm_m2": 48.1, "lowest_plasma_frequency_eV": 1.43, "highest_plasma_frequency_eV": 2.68, "resistivity_times_mean_free_path_along_best_axis_1e-16_ohm_m2": 29.4, "resistivity_times_mean_free_path_along_worst_axis_1e-16_ohm_m2": 94.1}, "ground_state": {"method": "r²SCAN+rVV10", "program": "dft", "energy_above_hull_meV_per_atom": 28, "magnetic_order": "antiferromagnetic"}, "notes_on_the_results": {"notes": ["The plasma frequency is 2.68 eV along b, 2.11 at 19° from the normal to the ab plane and 1.43 at 19° from a, with a root mean square of 2.13. On their own k-mesh, these sums have 0.29 states per eV and atom at the Fermi level.", "The resistivity times λ is 29.4 × 10⁻¹⁶ Ω m² along b, 56.2 at 13° from the normal to the ab plane and 94.1 at 13° from a, with a harmonic mean of 48.1."]}, "run_times": {"this_property": ["r²SCAN+rVV10 single point with band energies, 15 runs (18 atoms, 216 k-points, spin-polarised): from 61 s (bands at 64 k-points) to 2.6 min (bands at 320 k-points) on 16 vCPUs (AMD EPYC), summing to 31 min.", "BoltzTraP2, band interpolation and Boltzmann transport, 5 runs (18 atoms): from 2 s (18 bands, 64 irreducible k-points) to 39 s (22 bands, 2,522 irreducible k-points) on 4 vCPUs (AMD EPYC), summing to 54 s.", "Together these used 8.3 vCPU-hours."]}}